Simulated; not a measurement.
{"formula": "CsHgAsS3", "space_group": "P2_1/c", "property": "spin–orbit splittings at the band edges", "method": {"name": "r²SCAN with spin–orbit coupling", "program": "dft", "known_error": "In our tests on 11 semiconductors with no atom heavier than tellurium, r²SCAN's split-off energies were typically 5% under the measured ones (in Carrier and Wei, arXiv:cond-mat/0403409), while its gaps are usually too narrow, and its spin splittings have had only one test against measurement (Sakano et al., arXiv:1205.3005)."}, "notes": ["The bands, and so the gap, were made self-consistent with spin–orbit coupling, with no atom moved.", "The crystal has an inversion, which with time reversal keeps every level twofold, so no band's spins are split.", "Coordinates of k are in the reciprocal axes of the conventional cell.", "The remaining notes are on the crystal's structure and ground state.", "The gap in r²SCAN+rVV10 is typically 20 to 30% too narrow, by our tests."], "values": {"r²SCAN_gap_without_the_coupling_eV": 2.25, "r²SCAN_gap_with_the_coupling_eV": 2.25, "valence_top_at": "near k = (0, 0.25, 0)", "conduction_bottom_at": "Γ", "valence_spin_splitting_meV": 0, "valence_spin_splitting_coefficient_α_eV_Å": 0, "conduction_spin_splitting_meV": 0, "conduction_spin_splitting_coefficient_α_eV_Å": 0}, "structure": {"cell": {"a": 10.092, "b": 6.66, "c": 13.971, "beta": 131.58}, "sites": [["Cs", "4e", 0.1157, 0.2128, 0.181], ["Hg", "4e", 0.4843, 0.1523, 0.1371], ["As", "4e", 0.3997, 0.6422, 0.0332], ["S", "4e", 0.2188, 0.1105, 0.4809], ["S", "4e", 0.2558, 0.6972, 0.346], ["S", "4e", 0.3357, 0.6543, 0.6306]], "relaxed_in": "r²SCAN+rVV10", "starting_structure": "a measured one from the Crystallography Open Database"}, "ground_state": {"method": "r²SCAN+rVV10", "program": "dft", "energy_above_hull_meV_per_atom": 0, "magnetic_order": "none"}, "notes_on_the_results": {"notes": ["Without the coupling, neither edge is a threefold level that lies clear of the other bands, so no split-off energy is given."]}, "run_times": {"this_property": ["r²SCAN single point (24 atoms, 18 k-points): 17 s on 4 vCPUs (AMD EPYC).", "r²SCAN single point (24 atoms, 54 k-points): 13 s on 16 vCPUs (AMD EPYC).", "r²SCAN single point with band energies, 2 runs (24 atoms, 18 k-points): 14 s (bands at 20 k-points) and 20 s (bands at 59 k-points) on 16 vCPUs (AMD EPYC).", "r²SCAN+SOC single point with band energies (24 atoms, 18 k-points, with a search for the band edges over many further k-points): 30 s on 16 vCPUs (AMD EPYC).", "Together these used 22 vCPU-minutes."]}}